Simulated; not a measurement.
{"formula": "HfV2", "space_group": "Fd-3m", "property": "sound speeds, the Debye temperature, and rough estimates of the thermal conductivity", "method": {"name": "Christoffel's equation for sound, starting from the crystal as relaxed in revPBE+D3", "program": "dft", "run_in": "revPBE+D3", "by_quantity": ["Debye temperature, longitudinal speed of sound, transverse speed of sound: revPBE+D3, from the elastic constants"], "in_general": "The elastic constants, from strained cells in the ground state's own method, give the speeds and the Debye temperature. Cahill's model gives the conductivity of a glass, and Slack's formula a rough one for the crystal, with no scattering calculated and the anharmonicity guessed from Poisson's ratio. In our test on 51 measured crystals, with r²SCAN's elastic constants, Slack's was typically off by a factor of 2.6, either way. The ground state's own program gives the stresses. Our own scripts fit the elastic constants to them, and apply the published formulas."}, "values": {"longitudinal_sound_speed_of_a_polycrystal_in_km/s": 4.07, "shear_sound_speed_of_a_polycrystal_in_km/s": 0.84, "Debye_mean_of_the_sound_speeds_in_km/s": 0.95, "highest_sound_speed_in_any_direction_in_km/s": 4.11, "lowest_sound_speed_in_any_direction_in_km/s": 0.77, "acoustic_impedance_of_a_polycrystal_in_MRayl": 41.0, "Debye_temperature_from_the_elastic_constants_in_K": 114, "least_lattice_thermal_conductivity_at_300_K_by_Cahill's_model_in_W/(m_K)": 0.48, "lattice_thermal_conductivity_at_300_K_by_Slack's_formula_in_W/(m_K)": null}, "structure": {"origin_choice": 2, "cell": {"a": 7.178}, "sites": [["Hf", "8a", 0.125, 0.125, 0.125], ["V", "16d", 0.5, 0.5, 0.5]], "relaxed_in": "revPBE+D3", "starting_structure": "a measured one from the Crystallography Open Database"}, "notes_on_the_results": {"notes": ["Sound, from the elastic constants by the DFT code's revPBE+D3: in a polycrystal 4.07 km/s lengthwise and 0.84 in shear, from a bulk modulus of 158 GPa, a shear modulus of 7.0 GPa and a density of 10.07 g/cm³. Its acoustic impedance is 41.0 MRayl.", "The three waves' speeds in km/s are 4.11, 0.77 and 0.77 along a. Over all directions they range from 0.77 to 4.11.", "Debye temperature: 114 K, from a mean speed of 0.95 km/s, which is over the single crystal's directions and weights the slowest waves most.", "Cahill's model gives 0.48 W/(m K) at 300 K for the conductivity that its lattice would have as a glass, which is roughly the least that it could have.", "In revPBE+D3 it is a metal, whose electrons carry and scatter heat, so Slack's estimate is left out."]}, "run_times": {"this_calculation": ["revPBE+D3 relaxation in a fixed cell for the elastic constants, 2 runs (6 atoms, 14×14×14 k-mesh, 3 steps): 31 to 79 s each on 16 vCPUs (Intel Xeon)."]}}